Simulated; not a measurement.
{"formula": "HoH3", "space_group": "P-3c1", "property": "band gap", "method": {"name": "HSE06, without phonons or spin–orbit coupling", "program": "our DFT code", "known_error": "In our tests on six semiconductors with 4f electrons in the core, HSE06's gap was narrower than the measured one, mostly an edge of absorption, by 0.35 eV on average and by up to 0.6."}, "notes": ["Real 4f levels can lie within the gap, and absorb light below it.", "The remaining notes are on the crystal's structure and ground state.", "Ho is calculated as trivalent, with its 4f electrons held in the core, so their moment and levels are left out. Its PAW file is pslibrary's, regenerated with an added f projector that was set by agreement with VASP."], "caution": "The crystal's structure or ground state is in some doubt; see the notes after the results.", "values": {"band_gap_eV": 0.18, "gap_type": "direct", "valence_top_at": "Γ", "conduction_bottom_at": "Γ", "least_direct_gap_eV": 0.18}, "structure": {"cell": {"a": 6.264, "c": 6.54}, "sites": [["Ho", "6f", 0.3373, 0, 0.25], ["H", "2a", 0, 0, 0.25], ["H", "4d", "1/3", "2/3", 0.1877], ["H", "12g", 0.0317, 0.3526, 0.9092]], "relaxed_in": "r²SCAN", "starting_structure": "a measured one, of the deuterated compound, from the Crystallography Open Database"}, "ground_state": {"method": "r²SCAN", "program": "our DFT code", "energy_above_hull_meV_per_atom": 0, "band_gap_eV": 0.0, "magnetic_order_without_4f_moments": "none"}, "notes_on_the_results": {"notes": ["The remaining notes are on the crystal's structure and ground state.", "The ground state's bands, in r²SCAN, touch or overlap only slightly, and that functional can close a real gap."]}, "run_times": {"this_property": ["Our DFT code, HSE06 single point with band energies, 3 runs (24 atoms, 100 k-points): from 1.8 min (bands at 2 k-points) to 3.0 min (bands at 4 k-points) on 16 vCPUs, summing to 6.9 min."]}}